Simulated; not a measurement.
{"formula": "AlNbO4", "space_group": "C2/m", "property": "point defect", "of": {"defect": "N on O's site", "site": ["O", "4i", 0.2659, 0, 0.1721]}, "method": {"name": "r²SCAN supercell at one k-point, searched from several starting structures in PBEsol, relaxed in VASP, given its energies by single points in our DFT code, corrected for its size, and set against HSE06's band edges", "program": "VASP 6.6.1 for the supercells' structures, with our DFT code for their energies, our DFT code for the band edges and the permittivity, and pydefect 0.10.1 for the correction", "known_error": "Twenty-four acceptors' levels were 0.26 eV from measured ones on average, and mostly too deep; formation energies were 0.5 eV off for Schottky and Frenkel pairs, nearly all in halides, and a like calculation of neutral oxygen vacancies was 0.8 eV off. All those tests but the oxygen vacancies' had VASP's energies for the supercells, and not our DFT code's. The cells weren't relaxed again in our DFT code, which would usually change the energies only slightly. A capture's relaxation and emission peak are more sensitive to that."}, "notes": ["The remaining notes are on the crystal's structure and ground state.", "A crystal with this formula and space group has been made, but this one began from another, predicted structure, and needn't have the same arrangement of atoms.", "In a wide-gap oxide of Ti, V, Nb, Ta, Mo or W, the gap in r²SCAN is typically 0 to 15% below the measured edge of absorption, by our tests."], "caution": "The crystal's structure or ground state is in some doubt; see the notes after the results.", "values": {"host_band_gap_eV": 4.67, "stable_charges": null, "transition_levels": [{"charges": "+3/+2", "above_valence_band_eV": null, "below_conduction_band_eV": null}, {"charges": "+2/+1", "above_valence_band_eV": null, "below_conduction_band_eV": null}, {"charges": "+1/-1", "above_valence_band_eV": 1.75, "below_conduction_band_eV": 2.92}], "formation_energy_with_fermi_level_at_valence_band_top_eV": {"+3": null, "+2": -0.15, "+1": null, "0": 3.09, "-1": 4.71}, "formation_energy_with_fermi_level_in_mid_gap_eV": 2.37, "growth_for_these_energies": {"favours_the_defect": "most", "chemical_potentials_from_elements_at_0_K_eV": {"N": -1.03, "O": -3.2}, "in_equilibrium_with": ["the phases into which the crystal would decompose, in its place", "N₂ gas at 1000 K and 1 bar", "solid Nb₂O₅ from the Materials Project", "solid Nb₁₂O₂₉ from the Materials Project"]}, "unpaired_electrons": {"+3": null, "+2": 1, "+1": null, "-1": 0}, "capture_of_a_carrier": {"charge_before": 0, "captures": "electron", "zero_phonon_line_eV": 3.06, "relaxation_energy_eV": null, "mean_phonon_energy_meV": null, "huang_rhys_factor": null, "classical_barrier_to_nonradiative_capture_eV": null, "emission_peak_if_radiative_eV": null, "emission_width_at_300_K_eV": null}}, "structure": {"cell": {"a": 11.828, "b": 3.769, "c": 6.611, "beta": 105.91}, "sites": [["Al", "4i", 0.0994, 0, 0.1814], ["Nb", "4i", 0.1905, 0, 0.7521], ["O", "4i", 0.0624, 0, 0.8778], ["O", "4i", 0.1291, 0, 0.4748], ["O", "4i", 0.2659, 0, 0.1721], ["O", "4i", 0.3651, 0, 0.8056]], "relaxed_in": "r²SCAN", "starting_structure": "a calculated one from the Materials Project"}, "ground_state": {"method": "r²SCAN", "program": "our DFT code", "energy_above_hull_meV_per_atom": 51, "magnetic_order": "none"}, "notes_on_the_results": {"notes": ["Charges from +3 to −1 were calculated, in a supercell of 96 atoms whose images lie 10.0 Å apart. There, at one mean-value k-point, away from Γ, VASP relaxed 19 defect structures with PBEsol, and then, with r²SCAN, the best at each charge that the defect held. A relaxation stops, often at its first step in the second functional, once it is predicted to gain under 4 meV more in the first or 8 meV in the second, and that gain is counted. One that runs out of steps may have up to 50 meV left. The size correction (after Kumagai and Oba) uses a static permittivity of 8.0 to 14.4 by axis. Of three sites it is on the one that is lowest at a charge of −1, by 0.62 and 1.19 eV in PBEsol. Its other charges were started only there, and on another site its levels may differ. Of the four sites that O has, only three were calculated.", "Aligned by the mean electrostatic potential, HSE06's valence-band top lies 0.77 eV below r²SCAN's, and its conduction-band bottom 0.38 eV above r²SCAN's, whose gap is 3.52 eV with the supercell's settings. Unless it is said below, a deep level stays put while those edges move, so its depth changes by that edge's shift.", "The formation energies and levels are from single points in our DFT code with r²SCAN, at the same k-point, on the structures that VASP relaxed: the perfect cell's and the defect's at charges of +3, +2, +1, 0 and −1. The elements' energies are our DFT code's too, as the chemical potentials are. The structures, the spins, the orbitals that decide which states count and the relaxation that follows a capture are VASP's. So are r²SCAN's own gap and band edges above, and the energy by which the perfect crystal traps a carrier, which therefore compares only roughly with the energies here.", "The level (+1/−1) takes more than one electron at once (negative U), and there the charge 0 lies 0.14 eV higher.", "At a charge of −1, it has 2 Nb at 1.94 Å and 1 Al at 2.00 Å, where O had 2 Nb at 1.98 Å and 1 Al at 1.99 Å. At a charge of +1, it has 1 O at 1.46 Å and 2 Nb at 2.11 Å, where O had 2 Nb at 1.98 Å and 1 Al at 1.99 Å (of which 1 Al is now 3.05 Å away), and lies 1.0 Å off the site. At a charge of +2, with one unpaired electron and 54% of the atoms' spin on one N, it has 1 O at 1.36 Å, where O had 2 Nb at 1.98 Å and 1 Al at 1.99 Å (of which 1 Al is now 3.24 Å away and 2 Nb are now 2.21 Å away), and lies 1.1 Å off the site, and 2 O atoms have moved 0.7 to 0.8 Å towards the defect's site. At a charge of +3, it has 1 O at 1.29 Å, where O had 2 Nb at 1.98 Å and 1 Al at 1.99 Å (of which 1 Al is now 3.36 Å away and 2 Nb are now 2.24 Å away), and lies 1.2 Å off the site, and one O atom has moved 1.5 Å towards the defect's site.", "These energies put the crystal 24 meV per atom above its competing phases of other formulas, which is within the functional's error, so it is taken as level with them, which narrows the chemical potentials' range or fixes them.", "At a charge of 0 the defect can capture an electron from the conduction-band bottom, which frees 3.06 eV. The energy that the atoms then give to phonons is too sensitive to the small forces that were left on the initial structure, so it isn't given, and nor is what follows from it. Any error in HSE06's gap passes into these energies. This capture is at the level (0/−1), 1.61 eV above the valence-band top and 3.06 eV below the conduction-band bottom. That isn't among the levels above, since the state at a charge of 0 misses being stable by 0.14 eV where it comes nearest. In that state, with one unpaired electron and 53% of the atoms' spin on one N, it has 3 Nb at 2.04 to 2.45 Å and 1 Al at 2.24 Å, where O had 2 Nb at 1.98 Å and 1 Al at 1.99 Å. The electron is taken from its band's edge, though by this method it first traps itself in this crystal, by 0.42 eV, which would lower the zero-phonon line by as much.", "N₂ and O₂ are taken as no richer than at 1000 K and 1 bar, and all else is at 0 K. With the Fermi level near enough to the valence-band top its energy is below zero, so it would form until it had pushed the Fermi level back.", "The size correction reaches 1.6 eV, so the energy at a charge of +3 is less sure. By this method, the last hole at a charge of +3 is bound hardly more deeply, if at all, than one that traps itself in the perfect crystal, which gains 0.95 eV with its self-interaction avoided. So it may belong or pass to the host, and that charge may not be stable. Only the nearest neighbours are listed, so longer bonds may be left out. In such a compound of Nb, HSE06's gap may be too wide as well as too narrow, and the levels' depths err with it. The edges' error also passes into the formation energies of charged states, and of those with a shallow or localised carrier.", "With two or more holes, this defect may have a lower structure than the search found, since the atoms around it can then bond or move in more ways than were tried. So the values that this is likeliest to change aren't given, and the others are for the structures that were found.", "The remaining notes are on the crystal's structure and ground state.", "The crystal lies 51 meV per atom above another structure of this formula, one from the Materials Project in space group C2/m too but with its atoms arranged differently."]}, "run_times": {"this_property": ["Our DFT code, r²SCAN single point (12 atoms, 72 k-points): 9 s on 4 vCPUs (AMD EPYC).", "Our DFT code, HSE06 single point with band energies (12 atoms, 36 k-points, bands at 4 k-points): 29 s on 16 vCPUs (AMD EPYC).", "Our DFT code, r²SCAN single point with band energies (12 atoms, 128 k-points, bands at 4 k-points): 12 s on 4 vCPUs (AMD EPYC).", "Our DFT code, r²SCAN DFPT Γ-point phonons, permittivity and Born charges with their ground state (12 atoms, 72 k-points, further k-points of its own for the field's response): 18 s on 16 vCPUs (AMD EPYC).", "pydefect, finite-size charge corrections, 22 runs: 2 to 3 s each on 4 vCPUs, summing to 56 s.", "Our DFT code, r²SCAN single point, 6 runs (96 atoms, 1 k-point): from 18 s to 57 s (spin-polarised, charged cell) on 4 vCPUs (Intel Xeon), summing to 3.6 min.", "Its runs, timed or not, include those on the perfect crystal, and any on an element, but not those behind its hull of competing phases."]}}